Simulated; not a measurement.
{"formula": "CsVS2", "space_group": "C2/c", "property": "spin–orbit splittings at the band edges", "method": {"name": "r²SCAN with spin–orbit coupling", "program": "dft", "known_error": "In our tests on 11 semiconductors with no atom heavier than tellurium, r²SCAN's split-off energies were typically 5% under the measured ones (in Carrier and Wei, arXiv:cond-mat/0403409), while its gaps are usually too narrow, and its spin splittings have had only one test against measurement (Sakano et al., arXiv:1205.3005)."}, "notes": ["The bands, and so the gap, were made self-consistent with spin–orbit coupling, with no atom moved.", "The crystal has an inversion, which with time reversal keeps every level twofold, so no band's spins are split.", "Coordinates of k are in the reciprocal axes of the conventional cell."], "caution": "The crystal's structure or ground state is in some doubt; see the notes after the results.", "values": {"r²SCAN_gap_without_the_coupling_eV": 0.4, "r²SCAN_gap_with_the_coupling_eV": 0.4, "valence_top_at": "near k = (0.19, 1, −0.4)", "conduction_bottom_at": "near k = (0.53, 0.01, −0.02)", "valence_spin_splitting_meV": 0, "valence_spin_splitting_coefficient_α_eV_Å": 0, "conduction_spin_splitting_meV": 0, "conduction_spin_splitting_coefficient_α_eV_Å": 0}, "structure": {"cell": {"a": 7.353, "b": 12.323, "c": 5.549, "beta": 111.68}, "sites": [["Cs", "4e", 0, 0.152, 0.25], ["V", "4e", 0, 0.5018, 0.25], ["S", "8f", 0.1839, 0.4009, 0.0939]], "relaxed_in": "r²SCAN+rVV10", "starting_structure": "a calculated one, made by putting other elements into a structure from the Materials Project or the Crystallography Open Database and relaxing it with the learned potential PET-OMat"}, "ground_state": {"method": "r²SCAN+rVV10", "program": "dft", "energy_above_hull_meV_per_atom": 66, "magnetic_order": "none"}, "notes_on_the_results": {"notes": ["Without the coupling, neither edge is a threefold level that lies clear of the other bands, so no split-off energy is given.", "The remaining notes are on the crystal's structure and ground state.", "In r²SCAN+rVV10, a gap as narrow as this crystal's is often half the real one, or less."]}, "run_times": {"this_property": ["r²SCAN single point, 2 runs (8 atoms): 4 s (36 k-points) and 8 s (162 k-points) on 4 vCPUs (Intel Xeon).", "r²SCAN single point with band energies (8 atoms, 120 k-points, bands at 188 k-points): 12 s on 16 vCPUs (Intel Xeon).", "r²SCAN single point with band energies, 2 runs (8 atoms, 120 k-points): 9 s (bands at 17 k-points) and 23 s (bands at 32 k-points) on 4 vCPUs (Intel Xeon).", "r²SCAN+SOC single point with band energies (8 atoms, 75 k-points, with a search for the band edges over many further k-points): 19 s on 16 vCPUs (Intel Xeon).", "Together these used 11 vCPU-minutes."]}}